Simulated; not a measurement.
{"formula": "TlSbS2", "space_group": "P-1", "property": "relaxed structure and ground state", "method": {"name": "B3LYP", "program": "dft", "in_general": "The crystal is relaxed with density functional theory in a plane-wave PAW code, using B3LYP, a hybrid functional that was fitted to molecules, with a fifth of exact exchange, with spin. DFT starts from a learned potential's guess (PET-MAD or PET-OMat) where that lies near the starting structure, and from the starting structure too where the guess goes far. A few collinear magnetic orders are tried wherever a moment survives, and the relaxation keeps the starting symmetry unless such an order lowers it. All this is at 0 K, for perfectly ordered crystals, without zero-point energy, spin–orbit coupling, a Hubbard U or long-range dispersion forces. Here r²SCAN relaxes each crystal first and searches its magnetic orders. B3LYP then relaxes it again on a coarser k-mesh, and its energy is corrected to the usual mesh by the change that r²SCAN shows between the two. In HSE06, where we tested it, that leaves an error of about 2 meV per atom in an insulator, and up to 20 in a metal. Where both functionals give a crystal no moments and a gap of over 0.15 eV, and r²SCAN shows that the coarser mesh displaces its structure, that is corrected in the same way.", "caveats": ["Spin–orbit coupling, which is left out, may narrow this gap. In our tests on 202 insulators with thallium, pooled over methods from PBE and r²SCAN to hybrids and G₀W₀, it took 0.15 eV off the gap in the median, and up to 1.0."]}, "values": {"volume_Å3_per_atom": 33.64, "density_g_per_cm3": 4.82, "band_gap_eV": 2.65, "least_direct_gap_eV": 2.8, "magnetic_order": "none"}, "structure": {"cell": {"a": 6.559, "b": 7.592, "c": 12.351, "alpha": 104.82, "beta": 95.31, "gamma": 112.14}, "sites": [["Tl", "2i", 0.1129, 0.2964, 0.1852], ["Tl", "2i", 0.3885, 0.7391, 0.5622], ["Sb", "2i", 0.146, 0.1757, 0.6797], ["Sb", "2i", 0.4373, 0.8089, 0.0762], ["S", "2i", 0.088, 0.1798, 0.4023], ["S", "2i", 0.1894, 0.1998, 0.8941], ["S", "2i", 0.4578, 0.8266, 0.8649], ["S", "2i", 0.4743, 0.8133, 0.3187]], "relaxed_in": "B3LYP", "starting_structure": "a measured one from the Crystallography Open Database", "before_relaxation": {"space_group": "P-1", "cell": {"a": 6.123, "b": 6.293, "c": 11.838, "alpha": 101.34, "beta": 98.39, "gamma": 103.21}, "sites": [["Tl", "2i", 0.0616, 0.3084, 0.1619], ["Tl", "2i", 0.3944, 0.7154, 0.582], ["Sb", "2i", 0.0961, 0.2163, 0.6583], ["Sb", "2i", 0.4641, 0.7844, 0.093], ["S", "2i", 0.088, 0.18, 0.4044], ["S", "2i", 0.132, 0.221, 0.8806], ["S", "2i", 0.485, 0.811, 0.8603], ["S", "2i", 0.499, 0.778, 0.3231]]}}, "measured": ["Measured at an unlisted temperature: a = 6.123 Å, b = 6.293 Å, c = 11.838 Å, α = 101.34°, β = 98.39° and γ = 103.21° (Rey et al., Acta Crystallographica C, 1983; COD 9007704). The relaxed volume is 26.2% larger. In the measured cell, the relaxed fractional coordinates put the farthest atom 0.51 Å from its measured place. One Tl atom's nearest Tl in the measured crystal lies at 3.61 Å, and in the relaxed one those two lie 4.39 Å apart. One Sb atom's 4 nearest S in the measured crystal lie at a mean of 2.60 Å, and in the relaxed one the same atoms lie at a mean of 2.72 Å. Either the calculation or the measurement may be at fault, since published coordinates are often much less sure than the cell."], "notes_on_the_results": {"notes": ["Relaxed TlSbS₂: space group P-1, 16 atoms in the primitive cell, 33.64 Å³ per atom, 4.82 g/cm³", "Neighbours: Tl1 has 6 S at 3.03 to 3.60 Å. Tl2 has 5 S at 3.07 to 3.58 Å [1 more S at 3.81 Å]. Sb1 has 3 S (1 at 2.42, 1 at 2.46 and 1 at 2.59 Å) [SbS₃ trigonal pyramid]. Sb2 has 4 S (2 at 2.47, 1 at 2.66 and 1 at 2.97 Å) [SbS₄, all to one side, with angles of 82 to 173°]. S1 has 1 Sb at 2.42 Å and 3 Tl (1 at 3.03, 1 at 3.22 and 1 at 3.45 Å). S2 has 2 Sb at 2.47 and 2.59 Å (98° apart) and 2 Tl at 3.35 and 3.60 Å. S3 has 2 Sb at 2.47 and 2.66 Å (93° apart) and 3 Tl (1 at 3.35, 1 at 3.45 and 1 at 3.58 Å). S4 has 2 Sb at 2.46 and 2.97 Å and 3 Tl (1 at 3.07, 1 at 3.26 and 1 at 3.56 Å). The shortest Sb–Sb distance is 3.73 Å.", "The strongest bonds, judged by their lengths, form layers, and the shortest contact between those is Tl–S at 3.56 Å.", "DFT ends in this structure both from the starting structure and from a learned potential's guess. Those two relaxations were in r²SCAN, from whose result B3LYP went on.", "Elemental Sb couldn't be calculated in B3LYP, so there is no formation energy.", "Magnetism: no moments.", "r²SCAN had relaxed the crystal to 27.96 Å³ per atom.", "Band gap (B3LYP): 2.65 eV, indirect, from the zone-boundary point k = (0.5, 0, 0) to a point near k = (0.44, −0.37, 0.26). The least direct gap is 2.80 eV, at the zone-boundary point k = (0.5, 0, 0). Spin–orbit coupling, which is left out, may narrow this gap. In our tests on 202 insulators with thallium, pooled over methods from PBE and r²SCAN to hybrids and G₀W₀, it took 0.15 eV off the gap in the median, and up to 1.0. On this structure r²SCAN's gap is 1.84 eV, and its least direct gap is 1.97 eV. Here k is in the reciprocal axes of the conventional cell."]}, "run_times": {"this_calculation": ["r²SCAN single point, 3 runs (16 atoms): from 6 s to 8 s (both of those: 24 k-points, spin-polarised) on 16 vCPUs (AMD EPYC), summing to 21 s.", "r²SCAN single point (16 atoms, 18 k-points): 16 s on 4 vCPUs (Intel Xeon).", "r²SCAN relaxation, 4 runs (16 atoms): from 6 s (18 k-points, 6 steps) to 30 s (100 k-points, 7 steps) on 16 vCPUs (AMD EPYC), summing to 54 s.", "B3LYP relaxation, 2 runs (16 atoms, 18 k-points): 41 s (2 steps) and 3.2 min (16 steps) on 16 vCPUs (AMD EPYC).", "r²SCAN single point with band energies, 3 runs (16 atoms, 18 k-points): from 6 s (bands at 30 k-points) to 10 s (bands at 87 k-points) on 16 vCPUs (AMD EPYC), summing to 24 s.", "B3LYP single point with band energies (16 atoms, 18 k-points, bands at 5 k-points): 42 s on 32 vCPUs (Intel Xeon).", "Together these used 1.9 vCPU-hours."]}}